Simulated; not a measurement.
{"formula": "BaPtAuAl5", "space_group": "Imm2", "property": "optical response and colour of a metal", "method": {"name": "r²SCAN", "program": "dft", "known_error": "In our tests on 21 metals, its reflectance near 633 nm missed the measured one by 4 percentage points in the median, but by 19 to 28 in copper, TiN and AuAl₂, and in an earlier test by 38 in VN."}, "notes": ["The spectrum is that of independent particles, without local fields or spin–orbit coupling. The free electrons' damping isn't calculated, but taken as 0.1 eV. The transitions between bands are smeared by 0.1 eV, and their lifetimes, which would smooth peaks and dips, are left out.", "A reflectance is a flat surface's at normal incidence, and the colour is that of its mirror reflection in daylight. They and ε are means over polarisations. The film is free-standing and has that mean ε, and the sunlight is AM1.5G. The sphere is far smaller than the wavelength, and a value for a range is a mean over photon energy. The dip is the lowest clear local minimum from 390 to 750 nm, and its place is only rough.", "The lowest plasmon is taken as the first energy at which ε₁ rises through zero with an ε₂ under 2, or under 5 if that zero is sharp. The strongest peak of energy loss can lie far higher. Over 8 eV ε₁ often grazes zero, so the plasmon can be many eV wide, and another zero could have counted. Its energy hasn't been tested against measurement."], "structure": {"cell": {"a": 4.229, "b": 7.369, "c": 10.335}, "sites": [["Ba", "2a", 0, 0, 0], ["Pt", "2b", 0, 0.5, 0.2303], ["Au", "2b", 0, 0.5, 0.7628], ["Al", "2b", 0, 0.5, 0], ["Al", "4d", 0, 0.1826, 0.6576], ["Al", "4d", 0, 0.1933, 0.3441]], "relaxed_in": "r²SCAN", "starting_structure": "a calculated one from the Open Quantum Materials Database"}, "values": {"unscreened_plasma_energy_of_free_electrons_eV": 4.88, "least_unscreened_plasma_energy_over_polarisations_eV": 4.29, "polarisation_of_plasmon_and_onset": "along a", "lowest_plasmon_eV": 13.06, "interband_onset_eV": null, "reflectance_percent": {"450 nm": 57, "550 nm": 51, "633 nm": 52, "650 nm": 53}, "permittivity_at_633_nm": {"ε1": 2.5, "ε2": 20}, "dip_in_reflectance": {"wavelength_nm": 570, "reflectance_percent": 50}, "interband_ε2": {"0.5 eV": 23, "0.75 eV": 31, "1 eV": 28, "1.25 eV": 24, "1.5 eV": 20, "2 eV": 20, "3 eV": 15, "5 eV": 5.8}, "colour_CIELAB": {"L*": 77, "a*": 1, "b*": -5, "C*": 5}, "sunlight_absorbed_by_an_opaque_piece_percent": 42, "daylight_through_a_10_nm_film_percent": 22, "width_of_hyperbolic_range_eV": 0.0, "absorption_of_a_small_sphere_in_water_um2_per_um3": {"400 to 700 nm": 14, "700 to 1350 nm": 5.7}, "mean_interband_ε2_from_800_to_2500_nm": 26}, "ground_state": {"method": "r²SCAN", "program": "dft", "energy_above_hull_meV_per_atom": 0, "magnetic_order": "none"}, "notes_on_the_results": {"notes": ["The free electrons' plasma energy is 4.88 eV (5.5 along a, 4.3 along b and 4.7 along c). The plasmon is given for light polarised along a, where the crystal conducts best. That polarisation's ε₁ first rises through zero at 2.05 eV, but with an ε₂ of 11 that is too damped to count as a plasmon. The lowest zero that is sharp, or has little loss, is the plasmon at 13.06 eV.", "Up to 8 eV, the mean ε₂ of the transitions between bands has a local peak of 31 at 0.8 eV. For light polarised along a, the ε₂ of the transitions between bands is already over 1 at 0.3 eV, the lowest energy that is looked at, so no onset is given. A clear window, in which it stays under 1 just above the plasmon, is looked for only where the plasmon lies under 5 eV.", "At 633 nm, by axis, ε is −2.0 + 12i along a, 5.2 + 22i along b and 4.3 + 26i along c. Depending on the polarisation, it reflects 49% along a, 52% along b and 56% along c, a contrast of 7 points.", "The absorption of a small sphere of it in water has no strong, clear peak between 0.5 and 5 eV, but rises to 92 μm² per μm³ by 5 eV. The sphere's plasmon needs ε₁ near −3.5 and a small ε₂.", "From 0.97 eV to 2.05 eV, ε₁ is negative for one polarisation and positive for another, and that is the widest of several such stretches. But to count as hyperbolic it has to be larger in size than ε₂ in both, and no such range is 0.05 eV wide. Within that stretch it comes nearest at 1.64 eV, where ε is −9.8 + 15i along a, 7.6 + 20i along b and 6.0 + 24i along c."]}, "run_times": {"this_property": ["r²SCAN single point with independent-particle optics (8 atoms, 360 k-points, 57 empty bands, k·p interpolation between the k-points): 8.3 min on 4 vCPUs (AMD EPYC)."]}}